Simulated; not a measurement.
{"formula": "Ba3Be2[B4O9(OH)](BO3)", "space_group": "Cm", "property": "spin–orbit splittings at the band edges", "method": {"name": "r²SCAN with spin–orbit coupling", "program": "dft", "known_error": "In our tests on 11 semiconductors with no atom heavier than tellurium, r²SCAN's split-off energies were typically 5% under the measured ones (in Carrier and Wei, arXiv:cond-mat/0403409), while its gaps are usually too narrow, and its spin splittings have had only one test against measurement (Sakano et al., arXiv:1205.3005)."}, "notes": ["The bands, and so the gap, were made self-consistent with spin–orbit coupling, with no atom moved.", "The remaining notes are on the crystal's structure and ground state.", "The gap in r²SCAN is typically 20 to 30% too narrow, by our tests."], "structure": {"cell": {"a": 8.767, "b": 10.639, "c": 6.719, "beta": 110.26}, "sites": [["Ba", "2a", 0, 0, 0], ["Ba", "4b", 0.2109, 0.2167, 0.57], ["Be", "4b", 0.4317, 0.142, 0.151], ["H", "2a", 0.6039, 0, 0.2004], ["B", "2a", 0.4507, 0, 0.4882], ["B", "2a", 0.577, 0, 0.8907], ["B", "2a", 0.9708, 0, 0.5381], ["B", "4b", 0.1669, 0.275, 0.0218], ["O", "2a", 0.0633, 0, 0.4069], ["O", "2a", 0.4419, 0, 0.6953], ["O", "2a", 0.5058, 0, 0.0755], ["O", "4b", 0.0667, 0.2626, 0.1353], ["O", "4b", 0.1794, 0.3878, 0.9198], ["O", "4b", 0.2565, 0.1749, 0.9973], ["O", "4b", 0.4336, 0.3875, 0.6135], ["O", "4b", 0.4498, 0.1127, 0.3928]], "relaxed_in": "r²SCAN", "starting_structure": "a calculated one from the Materials Project"}, "values": {"r²SCAN_gap_without_the_coupling_eV": 4.03, "r²SCAN_gap_with_the_coupling_eV": 4.03, "valence_top_at": "Γ", "conduction_bottom_at": "Γ", "valence_spin_splitting_meV": 0, "valence_spin_splitting_coefficient_α_eV_Å": "under 0.05", "conduction_spin_splitting_meV": 0, "conduction_spin_splitting_coefficient_α_eV_Å": "under 0.05"}, "ground_state": {"method": "r²SCAN", "program": "dft", "energy_above_hull_meV_per_atom": 36, "magnetic_order": "none"}, "notes_on_the_results": {"notes": ["Without the coupling, neither edge is a threefold level that lies clear of the other bands, so no split-off energy is given.", "Spins at the valence edge: the band's two branches lie within 1 meV of each other. Near Γ they have no splitting that is linear in k, or one with a coefficient under 0.05 eV Å. The fit gives about 0.016, which is too small to be resolved here.", "Spins at the conduction edge: the band's two branches lie within 1 meV of each other. Near Γ they have no splitting that is linear in k, or one with a coefficient under 0.05 eV Å. The fit gives about 0.007, which is too small to be resolved here."]}, "run_times": {"this_property": ["r²SCAN+SOC single point with band energies (24 atoms, 36 k-points, with a search for the band edges over many further k-points): 41 s on 16 vCPUs (AMD EPYC)."]}}